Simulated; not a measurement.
{"property": "formation energy and charge levels of a defect in a 2D semiconductor or insulator", "host": "monolayer PdS₂ (pentagonal)", "formula": "PdS2", "defect": "a vacancy on a site of Pd beside a vacancy on a site of S", "symbol": "v_Pd–v_S", "series": ["Atoms on a site of Pd, beside a vacancy on a site of S, in monolayer PdS₂, with what is put in changing", "Monolayers with a vacancy on the site of a cation beside a vacancy on the site of an anion, with the host changing"], "method": "Plane-wave PAW DFT in our DFT code, on a free-standing monolayer that repeats only in its plane, with no symmetry and no vibrations. r²SCAN+rVV10 made 88 rough relaxations in a cell of 48 sites at one k-point, from different sites, remade bonds, random moves and net spins, and from the lowest neutral shapes among 120 relaxations in a learned potential. The search had no starts from the learned potential PET-MAD. In 3,051 other cases its starts gave a neutral form over 0.1 eV (4% of a typical gap) below the other first starts' in 1.0%, and such a form of another defect in 2.4%. That test covered only neutral states. r²SCAN+rVV10 relaxed the lowest few at each charge in the main cell of 72 sites at Γ, and HSE06, which has no dispersion here, relaxed the lowest few of those, and each charge's shape at the next. r²SCAN+rVV10 also tried HSE06's lowest. rev-vdW-DF2 relaxed only r²SCAN+rVV10's lowest, or failing that HSE06's. Each of these three functionals has its own lattice, which is held. Forces were brought under 0.025 eV/Å. The charges from −2 to +2 were tried. The screened hybrid is a single point on HSE06's structure. It is r²SCAN with a share of exact exchange that follows the sheet's calculated screening, from 7% at short range to 100% at long range. Spin–orbit coupling is only in the values that name it, which are single points with any moment along the normal. Each listed charge's lowest state in the main cell was tested by our DFT code's search for lower electronic states. A charged cell is corrected to a lone defect by our own form of the dielectric-slab correction (after Komsa and others, Phys. Rev. X 4, 031044), with r²SCAN+rVV10's static polarisabilities and the far atoms' potentials.", "lab_check_and_known_error": "This kind missed its lab check for levels, sites and ionisation energies, and passed it for the type of doping. The levels were measured by tunnelling in Mo and W dichalcogenides on substrates, while these sheets are free, and are themselves uncertain by 0.1 to 0.35 eV. With spin–orbit shifts added, HSE06's one-electron levels missed 21 measured depths by 0.30 eV on average (14% of the gap, against a mark of 10%), mostly by being shallower, and ordered 87% of clearly different pairs rightly. Its charge transition levels missed 12 by 0.29 eV (15%), the screened hybrid's by 0.27 (14%), and both ordered only 55% rightly. HSE06 had the measured type of doping in 24 of 26 cases, and the site, shape or spin in 10 of 14, some of them measured on thicker crystals, and two hosts' ionisation energies missed by 3% on average. Before doubtful measurements were set aside those were 25 of 29, 10 of 15 and, for three hosts, 6%. No formation energy was checked against a measurement. In r²SCAN+rVV10, and mostly in Mo and W dichalcogenides, a cell about twice as large moved formation energies and levels by 0.02 eV on average (under 1% of the mean energy or gap), though a shallow carrier's can move by 0.2. In that functional VASP repeated 49 formation energies to 0.02 eV on average (0.7% of their mean size), and 99 levels to under 0.01 eV (0.3% of the gap). In 59 cases from across this kind, a search with three times the starts found an HSE06 state that was over 0.1 eV lower (4% of a typical gap) at 10 of 195 charges, by up to 0.85 eV, though at none in a Mo or W dichalcogenide.", "definitions": "A defect counts as named while its guests stay near their sites and no other atom leaves its own by most of a bond. Other defects of the same atoms, such as swaps, weren't searched in full. Charge transition levels are thermodynamic, between the lowest shapes and spins found at each charge, and include the weakly screened energy of charging a sheet in vacuum. Of the band gaps, only the screened hybrid's and G₀W₀'s have that energy too, so a level just beyond another method's edge (a negative depth) can be inside a free sheet's gap. The screened hybrid's depths can be a few tenths of an eV too large, as its gap is mostly wider than G₀W₀'s and lacks spin–orbit coupling. A substrate or a dielectric would narrow the gap, and make donors and acceptors shallower. A carrier spreads over the cell if its mean weight on the outer half of the atoms is over 60% of that on all. A charge that is only such a carrier isn't counted, and a method that doesn't hold a charge has no value for its levels. A defect that is positive at mid-gap acts as a donor, and one that is negative as an acceptor, while a neutral one may still be a deep trap. There two charges are given where a level lies within 0.1 eV, and a neutral defect's spread carrier counts as given up. The screening length is 2π times the in-plane polarisability. One-electron levels are Kohn–Sham eigenvalues above that method's valence band, aligned by the far atoms with no charge correction. They're among the ten bands on either side of the last filled one, less those that spread over the cell. Without spin or spin–orbit coupling each holds two electrons. HSE06's solid reservoirs have r²SCAN+rVV10's cells, which are scaled to its own minimum unless they hold layers, chains or molecules. In a limit that is rich in one of the host's elements, the monolayer sets the other's, and no further compound is considered. A method in which the monolayer is unstable against its elements has no such limits. Heights count from the bent sheet, and nearest atoms are in Å from the defect's middle, with z along the normal. Moments are Hirshfeld's. A small v is a vacancy.", "notes": ["HSE06 suits metals poorly, so its formation energies that rest on metallic Pd are less sure, though the levels don't rest on that. In HSE06, r²SCAN+rVV10 and rev-vdW-DF2 that metal has a cohesion of about 3.0, 4.4 and 4.0 eV an atom.", "v_Pd–v_S(+1) is counted, in r²SCAN+rVV10 and the runs that start from it, with a net spin of 1 μB.", "v_Pd–v_S(+1) has another spin within 0.05 eV in HSE06, so its spin is undecided.", "v_Pd–v_S(+1) bends or strains the whole cell, so its energy depends on the cell's size.", "v_Pd–v_S(0) has another spin within 0.05 eV in HSE06, so its spin is undecided.", "v_Pd–v_S(-2) bends or strains the whole cell, so its energy depends on the cell's size.", "v_Pd–v_S(-2) fits the model of its charge poorly, so its correction is less sure.", "In HSE06 the level to the charge +2 lies well inside the valence band, and isn't listed.", "In the screened hybrid the charge -2 is stable over less than 0.15 eV, which is within the method's error."], "host_values": {"lattice_constants_Å": {"HSE06": [5.427, 5.524], "r²SCAN+rVV10": [5.407, 5.526], "rev-vdW-DF2": [5.435, 5.551]}, "bonds_in_HSE06_Å": {"S–S": [2.08], "Pd–S": [2.31, 2.32]}, "band_gap_eV": {"HSE06": 2.19, "screened hybrid": 2.76, "r²SCAN+rVV10": 1.44, "rev-vdW-DF2": 1.3, "r²SCAN+rVV10 with spin–orbit coupling": 1.41, "G₀W₀ from r²SCAN, on HSE06's structure": 2.49}, "valence_band_from_the_vacuum_eV": {"HSE06": -6.2, "screened hybrid": -6.53, "r²SCAN+rVV10": -5.75, "rev-vdW-DF2": -5.78, "r²SCAN+rVV10 with spin–orbit coupling": -5.75}, "static_screening_length_in_r²SCAN+rVV10_Å": 24.8, "formation_energy_eV_per_formula_unit": {"HSE06": -1.29, "r²SCAN+rVV10": -0.65, "rev-vdW-DF2": -0.58}}, "formation_energy_when_neutral_eV": {"caution": "Some of these results are doubtful; see the notes after them.", "from fcc Pd and α-S": {"HSE06": 4.35, "r²SCAN+rVV10": 3.49, "rev-vdW-DF2": 3.23}, "S-rich": {"HSE06": 3.07, "r²SCAN+rVV10": 2.84, "rev-vdW-DF2": 2.64}, "Pd-rich": {"HSE06": 3.71, "r²SCAN+rVV10": 3.17, "rev-vdW-DF2": 2.94}, "notes_on_the_results": {"caution": ["The defect bends or strains the whole cell, so its energies depend on the cell's size, and a substrate would change them."]}}, "energy_to_part_it_into_its_two_neutral_defects_eV": {"HSE06": 1.29, "r²SCAN+rVV10": 1.2, "rev-vdW-DF2": 1.13}, "charge_with_the_Fermi_level_at_mid_gap": {"HSE06": "0", "screened hybrid": "0", "r²SCAN+rVV10": "0", "rev-vdW-DF2": "0"}, "charges_stable_within_the_gap": {"HSE06": [0, -1], "screened hybrid": [1, 0, -1, -2]}, "charge_transition_levels": [{"transition": "(+1/0)", "caution": "Some of these results are doubtful; see the notes after them.", "from_the_vacuum_eV": {"HSE06": -6.3, "screened hybrid": -6.25, "r²SCAN+rVV10": -6.07, "rev-vdW-DF2": -6.12, "r²SCAN+rVV10 with spin–orbit coupling": -6.07}, "above_the_valence_band_eV": {"HSE06": -0.09, "screened hybrid": 0.28, "r²SCAN+rVV10": -0.32, "rev-vdW-DF2": -0.34, "r²SCAN+rVV10 with spin–orbit coupling": -0.33}, "below_the_conduction_band_eV": {"HSE06": 2.28, "screened hybrid": 2.48, "r²SCAN+rVV10": 1.76, "rev-vdW-DF2": 1.64, "r²SCAN+rVV10 with spin–orbit coupling": 1.74}, "notes_on_the_results": {"caution": ["At the charge +1, r²SCAN+rVV10 has another shape or spin than HSE06, and rev-vdW-DF2 starts from that."]}}, {"transition": "(0/-1)", "from_the_vacuum_eV": {"HSE06": -4.86, "screened hybrid": -4.88, "r²SCAN+rVV10": -4.81, "rev-vdW-DF2": -4.92, "r²SCAN+rVV10 with spin–orbit coupling": -4.81}, "above_the_valence_band_eV": {"HSE06": 1.34, "screened hybrid": 1.65, "r²SCAN+rVV10": 0.95, "rev-vdW-DF2": 0.86, "r²SCAN+rVV10 with spin–orbit coupling": 0.94}, "below_the_conduction_band_eV": {"HSE06": 0.85, "screened hybrid": 1.1, "r²SCAN+rVV10": 0.49, "rev-vdW-DF2": 0.44, "r²SCAN+rVV10 with spin–orbit coupling": 0.48}}, {"transition": "(-1/-2)", "from_the_vacuum_eV": {"HSE06": -3.83, "screened hybrid": -3.86, "r²SCAN+rVV10": -3.77, "rev-vdW-DF2": -3.86, "r²SCAN+rVV10 with spin–orbit coupling": -3.77}, "above_the_valence_band_eV": {"HSE06": 2.38, "screened hybrid": 2.67, "r²SCAN+rVV10": 1.98, "rev-vdW-DF2": 1.92, "r²SCAN+rVV10 with spin–orbit coupling": 1.98}, "below_the_conduction_band_eV": {"HSE06": -0.19, "screened hybrid": 0.09, "r²SCAN+rVV10": -0.55, "rev-vdW-DF2": -0.62, "r²SCAN+rVV10 with spin–orbit coupling": -0.57}}], "agreement_of_the_methods": "HSE06, r²SCAN+rVV10 and rev-vdW-DF2 agree on the sign of the formation energy from the elements, and span 1.12 eV, or 26% of the largest. HSE06, screened hybrid, r²SCAN+rVV10 and rev-vdW-DF2 agree on its charge at mid-gap. From the vacuum, the 4 functionals' (+1/0) levels span 0.23 eV, or 11% of HSE06's gap. From the vacuum, the 4 functionals' (0/-1) levels span 0.11 eV, or 5% of HSE06's gap. From the vacuum, the 4 functionals' (-1/-2) levels span 0.09 eV, or 4% of HSE06's gap.", "states": [{"charge": 1, "method": "HSE06", "net_spin_μB": 3, "structure": "One S lies 1.24 Å inwards and 0.07 Å sideways from a site of S, with 1 S at 2.01 Å and 2 Pd at 2.27 and 2.32 Å. A site of S is empty, and around it Pd–S is 2.61 Å, against 3.39 Å in the perfect sheet. A site of Pd is empty, and around it S–S is 3.33 Å, against 3.18 and 3.37 Å in the perfect sheet. Of the host's atoms, these have drawn together: Pd–S from 3.39 to 2.61 Å. The sheet bends by 0.7 Å across the cell.", "largest_moments_μB": ["S 0.46", "S 0.46", "S 0.43", "S 0.30", "S 0.26", "S 0.24", "S 0.12"], "Bader_charges_e": ["S -0.16"], "one_electron_levels_in_the_gap_eV": {"HSE06": ["1.77: up, empty, 52% on S, 48% on Pd", "2.05: up, empty, 54% on S, 46% on Pd", "2.12: up, empty, 55% on S, 45% on Pd", "0.17: down, filled, 70% on S, 30% on Pd", "0.57: down, empty, 78% on S, 22% on Pd", "0.98: down, empty, 78% on S, 22% on Pd", "1.02: down, empty, 79% on S, 21% on Pd", "1.84: down, empty, 53% on S, 47% on Pd", "2.17: down, empty, 56% on S, 44% on Pd"], "r²SCAN+rVV10 with spin–orbit coupling": ["0.15: empty", "0.37 (×2): empty", "1.04 (×2): empty"]}, "charge_correction_eV": 0.67, "nearest_atoms": ["S 1.73 -0.83 -0.80", "S -1.35 3.01 0.44", "S 0.26 0.32 -0.04", "S -3.41 -0.89 0.29", "Pd -3.91 2.68 0.11", "Pd 3.89 -0.22 -0.43", "Pd 1.19 -3.09 -0.73", "S -0.95 -2.51 -1.28", "S 3.26 1.82 0.45", "Pd 1.02 2.42 0.22", "S -4.62 0.49 -0.45", "S 3.30 -3.56 0.12", "S 4.58 -2.38 -1.02", "S -3.69 4.76 0.98", "S -1.99 -3.63 0.00", "Pd -1.56 5.32 0.40"], "next_states_found": [{"higher_by_eV": {"HSE06": 0.0}, "net_spin_μB": 1, "structure": "One S lies 0.84 Å inwards and 0.38 Å sideways from a site of S, with 1 S at 2.01 Å and 1 Pd at 2.26 Å. One S lies 1.14 Å inwards and 0.08 Å sideways from a site of S, with 1 S at 2.01 Å and 2 Pd at 2.28 and 2.33 Å. A site of S is empty, and around it Pd–S is 2.61 Å, against 3.39 Å in the perfect sheet. A site of Pd is empty, and around it S–S is 3.27 Å, against 3.37 Å in the perfect sheet. Of the host's atoms, these have drawn together: Pd–S from 3.39 to 2.61 Å. The sheet bends by 0.6 Å across the cell. Its moments are opposed (a broken-symmetry state), so this isn't a true gap between multiplets."}, {"higher_by_eV": {"HSE06": 0.07}, "net_spin_μB": 1, "structure": "A site of S is empty, and around it Pd–S is 2.70 Å, against 3.48 Å in the perfect sheet. A site of Pd is empty, and around it S–S is 3.15 and 3.26 Å, against 3.18 and 3.37 Å in the perfect sheet. The two sites are 2.31 Å apart. Of the host's atoms, these have drawn together: Pd–S from 3.48 to 2.70 Å. The sheet bends by 0.2 Å across the cell. Its moments are opposed (a broken-symmetry state), so this isn't a true gap between multiplets."}]}, {"charge": 0, "method": "HSE06", "net_spin_μB": 2, "structure": "One S lies 0.95 Å inwards and 0.45 Å sideways from a site of S, with 3 Pd at 2.32, 2.44 and 2.60 Å. One S lies 1.13 Å inwards and 0.11 Å sideways from a site of S, with 1 S at 2.00 Å and 2 Pd at 2.29 Å. A site of S is empty. A site of Pd is empty, and around it S–S is 3.26 and 3.48 Å, against 3.18 and 3.37 Å in the perfect sheet. The sheet bends by 0.5 Å across the cell.", "largest_moments_μB": ["S 0.45", "S 0.45", "S 0.26", "S 0.26", "S 0.09", "Pd 0.07", "S 0.06"], "Bader_charges_e": ["S -0.57", "S -0.16"], "one_electron_levels_in_the_gap_eV": {"HSE06": ["0.06: up, filled, 70% on S, 30% on Pd", "0.15: up, filled, 80% on S, 20% on Pd", "1.84: up, empty, 52% on S, 48% on Pd", "0.11: down, filled, 69% on S, 31% on Pd", "0.21: down, filled, 78% on S, 22% on Pd", "1.17: down, empty, 78% on S, 22% on Pd", "1.22: down, empty, 79% on S, 21% on Pd", "1.92: down, empty, 54% on S, 46% on Pd"], "r²SCAN+rVV10 with spin–orbit coupling": ["0.04 (×2): filled", "0.08: filled", "0.12: filled", "0.46: empty", "0.51: empty", "1.10: empty", "1.15: empty"]}, "nearest_atoms": ["S -0.56 2.05 0.56", "S 2.49 -1.80 -0.61", "S 1.04 -0.64 0.13", "S -2.52 -1.87 0.25", "Pd -3.10 1.71 0.17", "Pd 1.80 1.47 0.31", "Pd 4.66 -1.19 -0.32", "Pd 1.97 -4.03 -0.58", "Pd -0.77 4.36 0.44", "S -0.19 -3.58 -1.26", "S -2.89 3.81 1.02", "S 4.04 0.86 0.53", "S 1.33 4.86 -0.39", "S -3.79 -0.49 -0.41", "S 4.09 -4.54 0.26", "S 5.35 -3.35 -0.89", "S 2.54 3.64 0.77", "S -1.15 -4.59 0.25"], "next_states_found": [{"higher_by_eV": {"HSE06": 0.0}, "net_spin_μB": 0, "structure": "One S lies 1.02 Å inwards and 0.45 Å sideways from a site of S, with 3 Pd at 2.32, 2.44 and 2.60 Å. One S lies 0.86 Å inwards and 0.43 Å sideways from a site of S, with 1 S at 2.00 Å and 1 Pd at 2.25 Å. One S lies 1.01 Å inwards and 0.11 Å sideways from a site of S, with 1 S at 2.00 Å and 2 Pd at 2.29 Å. A site of S is empty. A site of Pd is empty, and around it S–S is 3.26 Å, against 3.37 Å in the perfect sheet. The sheet bends by 0.6 Å across the cell. Its moments are opposed (a broken-symmetry state), so this isn't a true gap between multiplets."}]}, {"charge": -1, "method": "HSE06", "net_spin_μB": 1, "structure": "One S lies 1.19 Å inwards and 0.10 Å sideways from a site of S, with 1 S at 2.00 Å and 2 Pd at 2.29 Å. A site of S is empty, and around it Pd–S is 2.71 Å, against 3.39 Å in the perfect sheet. A site of Pd is empty, and around it S–S is 3.43 and 3.63 Å, against 3.18 and 3.37 Å in the perfect sheet. Of the host's atoms, these have drawn together: Pd–S from 3.39 to 2.71 Å. The sheet bends by 0.5 Å across the cell.", "largest_moments_μB": ["S 0.44", "S 0.24", "Pd 0.07", "S 0.07"], "Bader_charges_e": ["S -0.17"], "one_electron_levels_in_the_gap_eV": {"HSE06": ["0.18: up, filled, 71% on S, 29% on Pd", "0.34: up, filled, 78% on S, 22% on Pd", "0.66: up, filled, 81% on S, 19% on Pd", "1.98: up, empty, 50% on Pd, 50% on S", "0.24: down, filled, 71% on S, 29% on Pd", "0.38: down, filled, 78% on S, 22% on Pd", "0.67: down, filled, 81% on S, 19% on Pd", "1.22: down, empty, 79% on S, 21% on Pd", "2.01: down, empty, 50% on Pd, 50% on S"], "r²SCAN+rVV10 with spin–orbit coupling": ["0.13 (×2): filled", "0.29 (×2): filled", "0.33: filled", "0.48: filled", "0.54: empty", "1.25 (×2): empty"]}, "charge_correction_eV": 0.73, "nearest_atoms": ["S 2.31 -1.11 -0.70", "S -0.71 2.74 -0.10", "S 0.85 0.05 0.04", "Pd -3.38 2.31 0.06", "S -2.92 -1.15 0.61", "Pd 4.49 -0.51 -0.37", "Pd 1.79 -3.34 -0.62", "S -0.36 -2.88 -1.29", "S 3.85 1.55 0.46", "Pd 1.61 2.16 0.16", "S 3.92 -3.85 0.24", "S -3.01 4.42 0.87", "S -4.03 0.11 -0.56", "S 5.18 -2.67 -0.92", "S -1.32 -3.85 0.25", "Pd -0.93 5.03 0.19"], "next_states_found": [{"higher_by_eV": {"HSE06": 0.04}, "net_spin_μB": 1, "structure": "A site of S is empty, and around it Pd–S is 2.77 Å, against 3.48 Å in the perfect sheet. A site of Pd is empty, and around it S–S is 3.14 and 3.17 Å, against 3.18 and 3.37 Å in the perfect sheet. The two sites are 2.31 Å apart. Of the host's atoms, these have drawn together: Pd–S from 3.48 to 2.77 Å. The sheet bends by 0.2 Å across the cell."}]}, {"charge": -2, "method": "HSE06", "net_spin_μB": 0, "structure": "One S lies 1.00 Å inwards and 0.48 Å sideways from a site of S, with 3 Pd at 2.33, 2.45 and 2.63 Å. One S lies 1.21 Å inwards and 0.33 Å sideways from a site of S, with 1 S at 2.05 Å and 1 Pd at 2.28 Å. One S lies 1.21 Å inwards and 0.16 Å sideways from a site of S, with 1 S at 2.05 Å and 2 Pd at 2.29 and 2.33 Å. A site of S is empty. A site of Pd is empty, and around it S–S is 3.68 Å, against 3.37 Å in the perfect sheet. The sheet bends by 0.7 Å across the cell.", "Bader_charges_e": ["S -0.59", "S -0.19", "S -0.21"], "one_electron_levels_in_the_gap_eV": {"HSE06": ["0.02: filled, 69% on S, 31% on Pd", "0.32: filled, 70% on S, 30% on Pd", "0.49: filled, 77% on S, 23% on Pd", "0.72: filled, 82% on S, 18% on Pd", "0.79: filled, 79% on S, 21% on Pd"], "r²SCAN+rVV10 with spin–orbit coupling": ["0.20 (×2): filled", "0.36 (×2): filled", "0.58 (×2): filled", "0.64 (×2): filled"]}, "charge_correction_eV": 2.91, "nearest_atoms": ["S -1.21 2.13 0.60", "S 0.55 -0.66 0.42", "S 1.83 -1.60 -0.88", "Pd -3.79 1.78 0.23", "S -3.35 -1.75 0.69", "Pd 1.15 1.54 0.34", "Pd 4.03 -1.10 -0.46", "Pd 1.36 -3.87 -0.69", "Pd -1.40 4.45 0.48", "S -0.80 -3.43 -1.38", "S -3.51 3.88 1.06", "S 3.37 0.92 0.45", "S 0.69 4.97 -0.36", "S 3.46 -4.40 0.18", "S -4.44 -0.43 -0.42", "S 1.91 3.73 0.76", "S 4.73 -3.26 -1.00", "S -1.75 -4.40 0.16"]}], "lowest_neutral_shapes_of_the_search": [{"method": "r²SCAN+rVV10, roughly, in the small cell", "above_the_lowest_eV": 0.0, "net_spin_μB": 2, "structure": "One S lies 0.95 Å inwards and 0.40 Å sideways from a site of S, with 1 S at 2.03 Å and 1 Pd at 2.26 Å. One S lies 1.23 Å inwards and 0.13 Å sideways from a site of S, with 1 S at 2.03 Å and 2 Pd at 2.28 and 2.31 Å. A site of S is empty, and around it Pd–S is 2.63 Å, against 3.38 Å in the perfect sheet. A site of Pd is empty, and around it S–S is 3.26 Å, against 3.37 Å in the perfect sheet. Of the host's atoms, these have drawn together: Pd–S from 3.38 to 2.63 Å. The sheet bends by 0.5 Å across the cell."}, {"method": "r²SCAN+rVV10, roughly, in the small cell", "above_the_lowest_eV": 0.19, "net_spin_μB": 0, "structure": "A site of S is empty, and around it Pd–S is 2.58 Å, against 3.38 Å in the perfect sheet. A site of Pd is empty, and around it S–S is 3.06 Å, against 3.19 and 3.37 Å in the perfect sheet. The two sites are 2.32 Å apart. Of the host's atoms, these have drawn together: Pd–S from 3.38 to 2.58 Å. The sheet bends by 0.3 Å across the cell."}], "run_times": ["r²SCAN+rVV10 single point in our DFT code (48 atoms): 17 s on 4 vCPUs (AMD EPYC).", "r²SCAN+rVV10 rough relaxations of the search, up to eight in turn, in our DFT code, 22 runs (46 atoms): 49 to 1,410 s each on 4 vCPUs (AMD EPYC 9755).", "relaxations with a learned potential, and not DFT (46 atoms): 7 s on one shared H100.", "r²SCAN+rVV10 single point in our DFT code, 7 runs (70 to 72 atoms): 18 to 113 s each on 16 vCPUs (AMD EPYC, AMD EPYC 9755).", "r²SCAN+rVV10 relaxation in our DFT code, 18 runs (70 atoms): 77 to 315 s each on 16 vCPUs (AMD EPYC 9755, Intel Xeon 6975P-C).", "HSE06 single point in our DFT code (72 atoms): 10 s on one H200.", "HSE06 relaxation in our DFT code, 16 runs (70 atoms): 13 to 32 s each on one H100.", "HSE06 search for a lower electronic state in our DFT code, 6 runs (70 atoms): 21 to 32 s each on one H100.", "r²SCAN+rVV10 search for a lower electronic state in our DFT code, 8 runs (70 atoms): 189 to 1,185 s each on 16 vCPUs (AMD EPYC 9755).", "screened hybrid single point in our DFT code (72 atoms): 20 s on one H100.", "screened hybrid single point with a search for a lower electronic state in our DFT code, 5 runs (70 atoms): 30 to 69 s each on one H100.", "rev-vdW-DF2 single point in our DFT code (72 atoms): 16 s on 16 vCPUs (AMD EPYC).", "rev-vdW-DF2 relaxation with a search for a lower electronic state in our DFT code, 5 runs (70 atoms): 69 to 296 s each on 16 vCPUs (AMD EPYC 9755).", "r²SCAN+rVV10 spin–orbit single point in our DFT code (72 atoms): 13 s on one H100.", "r²SCAN+rVV10 spin–orbit single point with a search for a lower electronic state in our DFT code, 5 runs (70 atoms): 14 to 90 s each on one H100."]}